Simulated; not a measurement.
{"property": "hyperfine couplings of a paramagnetic defect, as ESR and ENDOR would see them", "host": "bulk hexagonal BN", "formula": "BN", "defect": "Be on a site of B next to an interstitial H", "symbol": "Be_B–H_i", "charge": -1, "spin_S": "1/2", "method": "Every coupling is calculated by DFT, and not measured, in the plane-wave PAW program VASP 6.6.1 (a patched build), with the tensors as in Szász, Hornos, Marsman and Gali (Phys. Rev. B 88, 075202). Each is under its method's name: the screened hybrid HSE06; DD-PBE0, an unscreened hybrid with a share of 1/ε∞ = 0.262 of exact exchange (with ε∞ from r²SCAN in our DFT code); the meta-GGA r²SCAN; or the GGA PBEsol. With less exact exchange a trapped carrier tends to spread further. The cell has 168 sites, on the measured lattice (Wyckoff, Crystal Structures, volume 1, 1963), with the Γ point alone, a cutoff of 400 eV and the PAW files B, Be_sv, H and N. The starting structure and the spin came from an earlier search over sites, shapes and spins, in r²SCAN and HSE06 in our DFT code. HSE06 relaxed it at that spin, aiming at forces under 0.05 eV/Å. Each method was then made self-consistent at that one structure and spin, from HSE06's orbitals. The contact term includes VASP's perturbative term for the core's polarisation at B and N, which VASP finds with a GGA's potential in every method. The calculation is scalar-relativistic, with no spin–orbit coupling, and so has no g shift and no orbital term. It has no vibrations either. Nuclear spins, moments and abundances are from EasySpin's table, after Stone (IAEA INDC(NDS)-0658 and 0650).", "lab_check": "For nuclei other than transition-metal guests' own, the method passed its check against 73 measured couplings of 45 centres: HSE06's median error in a coupling's size was 7%, with 65 within 30%. DD-PBE0's was 7%, r²SCAN's 10% and PBEsol's 19%. HSE06's median error in 16 measured quadrupole couplings' sizes was 8%, and 58 of 71 centres had the point group of their source's model. Signs weren't checked, and many of the measured values were read from abstracts or from others' tables. Another 8 measured centres have no finished calculation.", "known_error": "In tests in HSE06 on a few centres, the largest coupling of the atom with the most spin changed by up to 7% in a cell twice as large (5 centres, in SiC, AlN, Si₃N₄ and HfO₂), by up to 3% with a higher cutoff and finer grids (9 centres), and by under 1% when relaxed further (10). In the first two of those tests, weaker couplings changed by up to 11% and 6%. All of those were at the Γ point. For five more centres in smaller cells of InGaZnO₄, In₂O₃ and ZnO, three of them at a mean-value point, the higher cutoff and finer grids changed none by over 4%. In narrower gaps the spin reaches further, and the errors are larger: for Se⁺ in Si, in PBEsol, 512 sites on a mesh changed the nearest Si's coupling by about 20%, and a weaker one by over a factor of two. Each PAW file was tested on a few small radicals or free ions, against all-electron X2C in PySCF in the same functional, with the coupling's operator by our own code. Each isotope below has VASP's error in a for the worst test with s-like spin, and for the worst with pure p or d spin, whose a comes from polarisation alone, where there was such a test. Those errors are percentages of the all-electron HSE06 value, and a positive one lies on the side away from zero. With p or d spin, much of r²SCAN's and PBEsol's difference from HSE06 in a is this error in the core's treatment, so b and the atoms' spins compare the functionals more fairly. The field gradients weren't tested in that way. Quadrupole couplings of B, Zn, Ga, Ge and In may be somewhat off. Searching 61 defects again, with three times the random moves, found a lower state at 7 of their 183 stable charges (4%).", "definitions": "Couplings are for H = S·A·I, with the state's whole spin S, and include the sign of the isotope's magnetic moment. The isotropic part a is the contact term. The axial part b is half of the dipolar principal value of largest size, so an axial tensor has a + 2b along its axis and a − b across it. At g = 2, 28.0 MHz splits a line by 1 mT. Vzz is the electric field gradient's principal value of largest size, and η is |Vxx − Vyy|/|Vzz|. In the methods other than HSE06, b and Vzz are from the principal values whose axes lie nearest to HSE06's. An atom's spin is the net spin, in electrons, of all the space that is nearer to it than to any other atom, so a vacancy's is shared among its neighbours. The parts by angular momentum are those within its PAW sphere, which misses much of a diffuse orbital and can take in some of a neighbour's. Places are in Å from the defect's middle. They and the axes are in the Cartesian frame of the primitive cell below. A small v is a vacancy.", "notes": ["In the search this charge was never the lowest, at any Fermi level in the gap, so it would be seen only out of equilibrium, as after light or irradiation.", "The quadrupole coupling of Be may be somewhat too large, through its PAW file.", "In r²SCAN the a of Be is a little rough. "], "structure_in_HSE06": {"in_words": "One H lies between the sites, with 1 B at 1.42 Å and 1 N at 1.68 Å. One Be lies on a 3-fold site of B, with 3 N at 1.54 to 1.57 Å. Those two atoms are 2.25 Å apart.", "atoms_as_element_x_y_z_spin": ["H -0.61 0.36 -0.87 0.37", "Be 0.61 -0.36 0.87 0.00", "B -0.63 0.38 -2.29 0.08", "N 0.60 -1.91 0.86 0.00", "N 1.94 0.42 0.86 0.00", "N -0.75 0.42 0.80 0.17"]}, "spin_on_all_atoms_by_element": {"HSE06": {"B": 0.19, "Be": 0.0, "H": 0.37, "N": 0.44}, "DD-PBE0": {"B": 0.19, "Be": 0.0, "H": 0.37, "N": 0.44}, "r²SCAN": {"B": 0.19, "Be": 0.0, "H": 0.35, "N": 0.45}, "PBEsol": {"B": 0.23, "Be": 0.0, "H": 0.33, "N": 0.43}}, "isotopes": {"¹H": {"I": "1/2", "γ/2π_MHz/T": 42.577, "natural_abundance_percent": 99.9885, "tests_on_radicals": {"with s-like spin": {"all_electron_a_in_HSE06_MHz": 1440, "VASP's_error_percent": {"HSE06": 0, "r²SCAN": 1, "PBEsol": 0}}}}, "⁹Be": {"I": "3/2", "γ/2π_MHz/T": -5.983, "Q_barn": 0.0529, "natural_abundance_percent": 100.0, "tests_on_radicals": {"with s-like spin": {"all_electron_a_in_HSE06_MHz": -180, "VASP's_error_percent": {"HSE06": 0, "r²SCAN": -8, "PBEsol": 1}}, "VASP's_error_in_b_in_HSE06_percent": -4}}, "¹⁴N": {"I": "1", "γ/2π_MHz/T": 3.078, "Q_barn": 0.02044, "natural_abundance_percent": 99.632, "tests_on_radicals": {"with s-like spin": {"all_electron_a_in_HSE06_MHz": 127, "VASP's_error_percent": {"HSE06": 2, "r²SCAN": 13, "PBEsol": 5}}, "with pure p spin": {"all_electron_a_in_HSE06_MHz": 26.2, "VASP's_error_percent": {"HSE06": 6, "r²SCAN": 67, "PBEsol": 22}}, "VASP's_error_in_b_in_HSE06_percent": 3}}, "¹¹B": {"I": "3/2", "γ/2π_MHz/T": 13.663, "Q_barn": 0.04059, "natural_abundance_percent": 80.1, "tests_on_radicals": {"with s-like spin": {"all_electron_a_in_HSE06_MHz": 375, "VASP's_error_percent": {"HSE06": 1, "r²SCAN": 2, "PBEsol": 4}}, "with pure p spin": {"all_electron_a_in_HSE06_MHz": -22.0, "VASP's_error_percent": {"HSE06": 99, "r²SCAN": -81, "PBEsol": 5}}, "VASP's_error_in_b_in_HSE06_percent": 2}}}, "about_the_shells": "No symmetry was imposed on the runs. The approximate point group has those of the crystal's operations that keep the nearby atoms within 0.07 Å (0.2 Å in a flexible network, if its bonds match), and the main spins and their couplings within 15%, in HSE06 or on a mesh if one was run. Spins and tensors are averaged over it, since the supercell and its k-point often have less symmetry than the defect. Where they split like nuclei by more than that, the group found is too low. A shell is the nuclei of one element that lie about as far from the defect's middle and whose principal values match within about 5% of the largest, by symmetry or by chance. Its values are their mean, and its place, neighbours and axis are those of one of them. Only the defect's own atoms, those with the most spin and the most strongly coupled are given, and none that lies nearly as close to the defect's image in the next cell. The values are for one frozen structure, whose spin can be gathered on fewer atoms than ESR finds. A real centre that hops or tunnels between like distortions shows their average, and one on another of the host's sites may differ.", "approximate_point_group": "Cs", "shells": [{"nucleus": "¹H", "count": 1, "role": "the defect's own and the one with the most spin in HSE06", "place_Å": "-0.61 0.36 -0.87", "neighbours": "1 B at 1.42 Å", "spin_on_each_atom": {"HSE06": 0.366, "DD-PBE0": 0.368, "r²SCAN": 0.354, "PBEsol": 0.328}, "spin_in_its_sphere_in_HSE06": {"s": 0.199, "p": 0.008}, "isotropic_a_MHz": {"HSE06": 757, "DD-PBE0": 762, "r²SCAN": 762, "PBEsol": 654}, "axial_b_MHz": {"HSE06": 15.2, "DD-PBE0": 15.3, "r²SCAN": 15.1, "PBEsol": 13.6}, "principal_values_in_HSE06_MHz": [787, 742, 742], "axis_of_b_in_HSE06": "0.01 -0.01 1.00"}, {"nucleus": "⁹Be", "count": 1, "role": "the defect's own", "place_Å": "0.61 -0.36 0.87", "from_the_nearest_atom_with_the_most_spin_Å": 2.25, "neighbours": "3 N at 1.54 to 1.57 Å", "spin_on_each_atom": {"HSE06": 0.002, "DD-PBE0": 0.002, "r²SCAN": 0.002, "PBEsol": 0.004}, "isotropic_a_MHz": {"HSE06": 0.58, "DD-PBE0": 0.58, "r²SCAN": 0.59, "PBEsol": 0.32}, "axial_b_MHz": {"HSE06": -0.57, "DD-PBE0": -0.57, "r²SCAN": -0.57, "PBEsol": -0.52}, "principal_values_in_HSE06_MHz": [1.39, 0.9, -0.56], "axis_of_b_in_HSE06": "0.73 -0.42 0.53", "quadrupole_coupling_eQVzz/h_MHz": {"HSE06": 2.47, "DD-PBE0": 2.48, "r²SCAN": 2.38, "PBEsol": 2.43}, "η_in_HSE06": 0.17}, {"nucleus": "¹⁴N", "count": 1, "place_Å": "-0.75 0.42 0.80", "from_the_nearest_atom_with_the_most_spin_Å": 1.68, "neighbours": "2 B at 1.42 to 1.43 Å and 1 Be at 1.57 Å", "spin_on_each_atom": {"HSE06": 0.174, "DD-PBE0": 0.175, "r²SCAN": 0.179, "PBEsol": 0.152}, "spin_in_its_sphere_in_HSE06": {"s": 0.014, "p": 0.115}, "isotropic_a_MHz": {"HSE06": 35.7, "DD-PBE0": 35.9, "r²SCAN": 41.2, "PBEsol": 30.5}, "core's_part_of_a_in_HSE06_MHz": -8.31, "axial_b_MHz": {"HSE06": 9.12, "DD-PBE0": 9.18, "r²SCAN": 9.49, "PBEsol": 7.74}, "principal_values_in_HSE06_MHz": [53.9, 26.6, 26.5], "axis_of_b_in_HSE06": "-0.12 0.07 0.99", "quadrupole_coupling_eQVzz/h_MHz": {"HSE06": -2.66, "DD-PBE0": -2.66, "r²SCAN": -2.75, "PBEsol": -2.62}, "η_in_HSE06": 0.83}, {"nucleus": "¹¹B", "count": 1, "place_Å": "-0.63 0.38 -2.29", "from_the_nearest_atom_with_the_most_spin_Å": 1.42, "neighbours": "1 H at 1.42 Å and 3 N at 1.48 to 1.49 Å", "spin_on_each_atom": {"HSE06": 0.082, "DD-PBE0": 0.082, "r²SCAN": 0.078, "PBEsol": 0.082}, "spin_in_its_sphere_in_HSE06": {"s": 0.005, "p": 0.086}, "isotropic_a_MHz": {"HSE06": 4.85, "DD-PBE0": 4.94, "r²SCAN": 14.0, "PBEsol": 9.12}, "core's_part_of_a_in_HSE06_MHz": -14.6, "axial_b_MHz": {"HSE06": 15.1, "DD-PBE0": 15.2, "r²SCAN": 15.0, "PBEsol": 13.8}, "principal_values_in_HSE06_MHz": [35.0, -10.3, -10.2], "axis_of_b_in_HSE06": "0.00 0.00 1.00", "quadrupole_coupling_eQVzz/h_MHz": {"HSE06": 1.66, "DD-PBE0": 1.68, "r²SCAN": 1.64, "PBEsol": 1.37}, "η_in_HSE06": 0.03}, {"nucleus": "¹⁴N", "count": 1, "place_Å": "0.64 -0.35 -2.54", "from_the_nearest_atom_with_the_most_spin_Å": 2.2, "neighbours": "3 B at 1.43 to 1.48 Å", "spin_on_each_atom": {"HSE06": 0.076, "DD-PBE0": 0.076, "r²SCAN": 0.077, "PBEsol": 0.075}, "spin_in_its_sphere_in_HSE06": {"s": 0.005, "p": 0.051}, "isotropic_a_MHz": {"HSE06": 11.4, "DD-PBE0": 11.5, "r²SCAN": 13.8, "PBEsol": 9.11}, "core's_part_of_a_in_HSE06_MHz": -3.94, "axial_b_MHz": {"HSE06": 4.31, "DD-PBE0": 4.31, "r²SCAN": 4.39, "PBEsol": 4.05}, "principal_values_in_HSE06_MHz": [20.0, 7.3, 6.93], "axis_of_b_in_HSE06": "-0.31 0.18 0.93", "quadrupole_coupling_eQVzz/h_MHz": {"HSE06": -0.5, "DD-PBE0": -0.51, "r²SCAN": -0.49, "PBEsol": -0.46}, "η_in_HSE06": 0.86}, {"nucleus": "¹⁴N", "count": 2, "place_Å": "-1.90 -0.35 -2.52", "from_the_nearest_atom_with_the_most_spin_Å": 2.21, "neighbours": "3 B at 1.43 to 1.49 Å", "spin_on_each_atom": {"HSE06": 0.069, "DD-PBE0": 0.069, "r²SCAN": 0.069, "PBEsol": 0.069}, "spin_in_its_sphere_in_HSE06": {"s": 0.004, "p": 0.046}, "isotropic_a_MHz": {"HSE06": 10.7, "DD-PBE0": 10.8, "r²SCAN": 12.9, "PBEsol": 8.64}, "core's_part_of_a_in_HSE06_MHz": -3.54, "axial_b_MHz": {"HSE06": 3.91, "DD-PBE0": 3.9, "r²SCAN": 3.96, "PBEsol": 3.7}, "principal_values_in_HSE06_MHz": [18.5, 7.0, 6.63], "axis_of_b_in_HSE06": "0.32 0.18 0.93", "quadrupole_coupling_eQVzz/h_MHz": {"HSE06": -0.48, "DD-PBE0": -0.49, "r²SCAN": -0.47, "PBEsol": -0.45}, "η_in_HSE06": 0.81}, {"nucleus": "¹¹B", "count": 2, "place_Å": "-1.95 -0.35 0.85", "from_the_nearest_atom_with_the_most_spin_Å": 2.29, "neighbours": "3 N at 1.42 to 1.46 Å", "spin_on_each_atom": {"HSE06": 0.016, "DD-PBE0": 0.016, "r²SCAN": 0.017, "PBEsol": 0.02}, "spin_in_its_sphere_in_HSE06": {"p": 0.008}, "isotropic_a_MHz": {"HSE06": -3.52, "DD-PBE0": -3.51, "r²SCAN": -3.48, "PBEsol": -2.4}, "core's_part_of_a_in_HSE06_MHz": -1.5, "axial_b_MHz": {"HSE06": 1.63, "DD-PBE0": 1.63, "r²SCAN": 1.63, "PBEsol": 1.72}, "principal_values_in_HSE06_MHz": [-6.65, -3.66, -0.26], "quadrupole_coupling_eQVzz/h_MHz": {"HSE06": 3.79, "DD-PBE0": 3.81, "r²SCAN": 3.83, "PBEsol": 3.52}, "η_in_HSE06": 0.11}, {"nucleus": "¹¹B", "count": 2, "place_Å": "0.62 -1.79 -2.53", "from_the_nearest_atom_with_the_most_spin_Å": 2.98, "neighbours": "3 N at 1.43 to 1.45 Å", "spin_on_each_atom": {"HSE06": 0.008, "DD-PBE0": 0.008, "r²SCAN": 0.008, "PBEsol": 0.011}, "spin_in_its_sphere_in_HSE06": {"p": 0.003}, "isotropic_a_MHz": {"HSE06": -2.31, "DD-PBE0": -2.3, "r²SCAN": -2.35, "PBEsol": -1.78}, "core's_part_of_a_in_HSE06_MHz": -0.56, "axial_b_MHz": {"HSE06": -0.7, "DD-PBE0": -0.7, "r²SCAN": -0.72, "PBEsol": -0.75}, "principal_values_in_HSE06_MHz": [-3.72, -1.95, -1.27], "axis_of_b_in_HSE06": "0.95 0.18 0.26", "quadrupole_coupling_eQVzz/h_MHz": {"HSE06": 3.67, "DD-PBE0": 3.69, "r²SCAN": 3.7, "PBEsol": 3.39}, "η_in_HSE06": 0.08}], "agreement_between_methods": {"about": "Each is against HSE06. The overlap is 1 − Σ|s − s′|/Σ(|s| + |s′|) over all atoms, and is 1 where their spins are the same. The counts and the mean are over the shells above that have a principal value of 5 MHz or more in HSE06, and the mean is of the changes' sizes, in the principal value whose axis lies nearest to that of HSE06's largest. DD-PBE0 has nearly HSE06's share of exact exchange in this host, so their agreement is little test.", "DD-PBE0": {"overlap_of_the_atoms'_spins": 1.0, "shells_with_the_same_sign_of_a": "6 of 6", "same_strongest_shell": true, "mean_change_in_the_largest_principal_value_percent": 1}, "r²SCAN": {"overlap_of_the_atoms'_spins": 0.98, "shells_with_the_same_sign_of_a": "6 of 6", "same_strongest_shell": true, "mean_change_in_the_largest_principal_value_percent": 10}, "PBEsol": {"overlap_of_the_atoms'_spins": 0.94, "shells_with_the_same_sign_of_a": "6 of 6", "same_strongest_shell": true, "mean_change_in_the_largest_principal_value_percent": 13}}, "host_crystal": {"space_group": "P6_3/mmc", "primitive_cell_Å": ["2.5040 0.0000 0.0000", "-1.2520 2.1685 0.0000", "0.0000 0.0000 6.6610"], "supercell_matrix": [[-2, 3, -1], [-2, 3, 1], [5, 3, -1]], "nearest_image_Å": 12.8}, "run_times": ["a rough start in PBEsol or PBEsol+U, an HSE06 relaxation, and the couplings in HSE06 and then in the three other methods, in VASP (169 atoms): 7,684 s on 16 vCPUs (AMD EPYC)."]}